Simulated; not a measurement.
{"formula": "K3Zn2HF6", "space_group": "I4/mmm", "property": "Bader charges", "method": {"name": "r²SCAN, with Bader's analysis of the density", "program": "our DFT code", "known_error": "In our tests on over 100 crystals, our DFT code's and VASP's mean charges of an element differed by 0.01 e in the median, and by about 0.3 e at most, in perchlorates, where our DFT code's match a calculation with all the electrons."}, "notes": ["A Bader charge is not an oxidation state: in a salt it's usually smaller, and in an alloy it also counts how the atoms share the space.", "Our own script averages the atoms' charges, and gives any maximum of the density on a bond between two like atoms of a non-metal or metalloid to those atoms.", "The remaining notes are on the crystal's structure and ground state.", "The gap of a halide in r²SCAN is typically 25 to 35% too narrow, by our tests."], "values": {"mean_charges_e": {"K": 0.89, "Zn": 1.38, "H": -0.49, "F": -0.82}, "mean_basin_volumes_Å3": {"K": 18.5, "Zn": 9.1, "H": 8.3, "F": 14.5}}, "structure": {"cell": {"a": 4.141, "c": 19.905}, "sites": [["K", "2a", 0, 0, 0], ["K", "4e", 0, 0, 0.1822], ["Zn", "4e", 0, 0, 0.4128], ["H", "2b", 0, 0, 0.5], ["F", "4e", 0, 0, 0.3127], ["F", "8g", 0, 0.5, 0.0904]], "relaxed_in": "r²SCAN", "starting_structure": "a calculated one, made by putting other elements into a structure from the Materials Project or the Crystallography Open Database and relaxing it with the learned potential PET-OMat"}, "ground_state": {"method": "r²SCAN", "program": "our DFT code", "energy_above_hull_meV_per_atom": 28, "magnetic_order": "none"}, "run_times": {"this_property": ["Our DFT code, r²SCAN single point with Bader charges (12 atoms, 243 k-points): 15 s on 4 vCPUs (Intel Xeon)."]}}